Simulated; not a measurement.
{"film": "Mo5Si3", "face": "Mo₅Si₃(110)", "precursor": "MoF5", "co_reactants": ["Si2H6"], "about": "A calculated cycle of thermal atomic layer deposition (ALD), in growth on one face of the film itself, so it says nothing of nucleation on another material. Its values are calculated, and use a measurement only where they say so. The precursor and the process may never have been tried, and volatility wasn't calculated. * marks an adsorbed species, (g) a gas and (s) a solid. Formulas show which atoms are joined, and no multiple bonds.", "caveat": "In rev-vdW-DF2's tests of this slab with Cl, CO and an adatom, a finer k-mesh than the energies' moved an energy of adsorption by up to 0.01 eV (0.7%), a wider cell (where the site was the same) by 0.010 eV (0.5%), and more held layers by 0.11 eV (5.8%), where the percentages are of those energies' mean size.", "series": ["Thermal ALD on Mo₅Si₃(110) with Si2H6, in which the metal's precursor changes", "Thermal ALD on Mo₅Si₃(110) from MoF5, in which the co-reactant changes", "Thermal ALD from MoF5 and Si2H6, in which the film or its face changes"], "conditions": "MoF5 at 10 Pa for 2 s, then Si2H6 at 100 Pa for 10 s, each followed by 5 s in vacuum. Single MoF5 units are in equilibrium with larger molecules, which are taken to land as such units with no barrier.", "method": {"slab": "The slab was cut from the crystal at rev-vdW-DF2's lattice (a = 9.661, c = 4.905 Å), and is 6.8 Å thick, with its lowest 39% of atoms held and Si outermost. In rev-vdW-DF2 it had the lowest surface energy of 18 endings of 3 low-index faces that aren't polar, each in its smallest cell, at chemical potentials midway between those of the film's equilibria with its two neighbouring solids.", "dft": "Plane-wave PAW DFT in our DFT code. Each adsorbed fragment and each step was calculated alone on a slab about 11 to 14 Å wide. Learned potentials proposed poses and paths, and rev-vdW-DF2 gave the structures and the adsorbates' harmonic vibrations. r²SCAN+rVV10, optB88-vdW and RPBE are single points on those. optB88-vdW is close kin to rev-vdW-DF2, so their agreement shows little. RPBE has no dispersion, and can leave a molecule unbound on those structures, which acts as a false barrier to its landing, so its kinetics means little for bulky precursors.", "network": "The steps were listed by rule: the loss of each ligand, the scissions of small fragments, chosen transfers of H and of ligands, and the ways to volatile products. A step outside that list may be faster. A metal complex or silane that any of our cycles doses is taken only in the pose in which it lands, even where a step makes it on the face. Some have a form that is lower by 0.2 to about 2 eV, so such a step can be far too slow.", "rates": "Harmonic transition-state theory, on the adsorbates' own modes less a saddle's lowest, with those under 50 cm⁻¹ raised to that, and ideal gases with their full entropy. There's no tunnelling, and equivalent paths count once. Diffusion and a molecule's landing in its adsorbed state are assumed to have no barrier. An atom joins or leaves a solid, with no barrier, as a bare adatom. On a flat face a lone one usually lies well above the solid, so the last ligand may leave more easily at a real step or island. A metal atom can also do so with one of the face's O, as at a kink, and in a further run with one halogen. Either can give etching, which may or may not be real. Where DFT's layers of a compound film's own elements, or of Al or Zn, gather into islands, atoms also pass straight between those and the solids, which can speed etching as well as growth, though a step's values are a lone adatom's. Other atoms first have to leave theirs.", "simulation": "Our own mean-field rate equations, with 15 sites a nm² and nothing fitted to measurements, ran from the clean face for up to 100 cycles. Residues can go on building up for thousands, so even a growth that isn't marked as still changing may later fall, or stop. By-products never return, one with a metal, Si or B but no C or H leaves no faster than its vapour pressure in that functional allows (where it isn't also a reactant, and the calculated solids and 100 Pa of O2 can make it up; RPBE's is often many powers of ten above the others', and can give false etching), and the face keeps its structure. In a cycle, residues stay on top and block the face, and a solid that their chemical potentials favour is only noted. The precursor was also run by itself, on the steps that all its cycles on this face share, and once more with its metal's carbides, nitrides, oxides and phosphides free to grow and one atomic layer of the film within reach. Any carbon of its own can also become graphite, with no barrier, in a third such run, and in no other. In those three its own O, and its N except on a nitride, are crowded as its other fragments are. No other solid has a surface of its own, so the model can miss the growth of an oxide that ends a real window. The cycles ended sooner only where they repeated exactly, or were very slow to integrate. Any others are marked as still changing if their deposit varied by over 5% plus 0.005 atoms a nm² in the last 30, unless they swing. A swing's mean can depend on the time steps. The metal and each calculated compound of the film's two elements can grow, with no barrier to nucleation or to mixing, though a bare metal atom reaches a compound only through its pure solid, and one atomic layer of the earlier film can react in each cycle, or in the whole of a reactant's run by itself. Many windows rest on that depth. Si or B that nothing takes up stays adsorbed, so its dose limits itself by assumption. Bare foreign adatoms that are under 1e-20 a site name no solid, unless the face also holds islands of them, or bare carbon chains.", "crowding": "A fragment's binding weakens as in DFT's layers of it, or of one with the same two or more atoms other than H, and steeply beyond the densest, which a small cell can make too sharp for a large ligand. Any other, and NH3, is raised by the layer's spreading pressure times its van der Waals footprint, and if it's volatile by at most its binding. Any attraction in DFT's layers is left out, unless single atoms gather into islands. A gas with a calculated vapour pressure counts as volatile above 1e-4 Pa, a sharp switch that can itself start or stop the growth. Only this cycle's own layers lend their curves, so another cycle on this face may crowd the same fragment differently. A molecule that may lie on top of the layer takes almost no room, so one that evaporates slowly can pile up past a layer. A metal complex's saddle is raised as its reactants are, and any other by the mean of its two sides. There are no hydrogen bonds between unlike species, so NH3 and H2O are hindered too much. In 5678 of our rev-vdW-DF2 calculations of a fragment or a saddle in a layer of another, made after this rule was chosen, the mean rise was 0.52 eV, and 0.80 eV by this rule, whose mean error was 0.50 eV (77% of the rises' mean size). 40% of those layers were of O, CO, Cl or F, and 75% on pure metals. A full layer can jam, since a step's products need their whole size in it, which can give a false lack of growth. Growth can be very sensitive to those sizes: making one residue 7% smaller cut one cycle's a hundredfold, and giving fragments that differ only in H their own sizes, in place of one, moved some onsets by over 200 K, in several functionals alike. The model also assumes that H crowds only H, that bare metal atoms crowd only each other, that a co-reactant's own O, N, halogen, Si, B, Al or Zn species crowd only each other (but for O beside a halide or oxide precursor), and that all the rest crowd each other. In DFT's layers those groups do crowd each other. The assumption stands in for a real layer's defects and for reactions on top of it, so the groups' amounts can add up to more than a real face holds. One further run has a single group."}, "checks_against_measurements": ["This model missed our pass mark against published processes (70% of each outcome right, and temperatures within 50 K, better than guessing their median and 75% in order). So did an earlier version, whose cases guided its changes. It ran at its own doses, on flat faces, and is fitted to no case, but wasn't built blind to any. Growth counted, self-limited or not, at any temperature that the paper tried, unless one foreign solid stayed favoured. The figures are rev-vdW-DF2's. Its new cases are too few for a pass. Of 6 processes that grew the metal, it grew it in 3, but all of those are just old cases with one more dose. In 6 that grew an oxide or a nitride, it grew no metal, but nothing else either. For 7 precursors, its temperatures of decomposition were a mean 219 K from the published ones (42% of the absolute temperature; +162 K with its sign), or 120 K (23%; +40 K) if their carbon can become graphite, against 85 K for guessing their median. Many of the published ones are only upper bounds, and one is disputed. On the old cases, which are no test of the changes, it grew the metal in 19 of the 24 that did (RPBE in 4, and rev-vdW-DF2 in 2 if every adsorbate crowds every other), and wrongly in 3 of the 11 that didn't. It was off by 78 K (16%; +58 K) in 18 lowest reported temperatures of growth, against 47 K for guessing, and by 267 K (50%; +255 K) in 8 of decomposition, or 126 K (24%; +37 K) with graphite, against 86 K. Temperatures outside 50 to 650 °C count as those ends, and without graphite 9 of the 15 precursors didn't decompose below 650 °C. Most of the processes that grew the metal burn the ligands of Ru, Rh or Ir, and none confirms the model's growth from a chloride, or of a silicide or an aluminide.", "The model also missed our pass mark on published processes for Co, Cu, Ni, Pt, W and four nitrides, with no silicide or aluminide among them. They were listed beforehand, but the model was then changed after runs on closely related cycles, and a few weren't calculated. In rev-vdW-DF2 it grew the metal in 13 of 15 that did (7 if every adsorbate crowds every other, and 4 in RPBE), though two of those were only a Cu precursor's own decomposition. The count stayed at 13 until more of nitrogen's steps were added, which made it 14, but that came after these results had been seen, so the gain is no test. It grew the metal in just 2 of 12 more that had been set aside as poorer tests. It grew a conducting nitride in 2 of 10 that did, and only from 450 °C. Of 28 that gave an oxide, another nitride or nothing, it wrongly grew the conductor in 11 (4 with that crowding), and nothing in 14. With O₂ or O₃ as the only co-reactant, all 12 processes of Co, Cu, Ni and W really gave oxides, but it gave the metal in 7. It was off by a mean 122 K (23% of the absolute temperature; +89 K with its sign) in 11 lowest reported temperatures of growth, most of all on the nitrides, against 79 K for guessing their median. In 11 temperatures of decomposition, many only bounds and none on Cu or Ni, it was off by 264 K (51%; +264 K), or 135 K (26%; +84 K) with graphite, against 66 K. Those figures count as 650 °C the 2 that didn't grow below that, and the 7 that didn't decompose (1 with graphite).", "Against the tabulated enthalpies of 26 whole reactions of 12 precursors (halides, carbonyls and RuO₄), for each molecule of precursor, the mean absolute error was 1.57 eV (47% of the mean size) in rev-vdW-DF2, 1.59 (47%) in r²SCAN+rVV10, 1.94 (57%) in optB88-vdW and 1.76 (52%) in RPBE. Every one was too far uphill in every method, so the methods' spread doesn't show this error. VASP repeated three of them in all but RPBE, and was a further 0.05 to 0.36 eV uphill (2% to 13% of the error). In rev-vdW-DF2, 93 differences between them of over 0.3 eV (5.1 on average) were 15% off, and 95% had the right sign. So rev-vdW-DF2 missed our pass mark (0.5 eV and 15%). For 3 that burn two precursors' ligands, the mean absolute error was 5.53 eV (8.9% of the mean size) in rev-vdW-DF2, 4.46 (7.1%) in r²SCAN+rVV10, 5.67 (9.1%) in optB88-vdW and 4.88 (7.8%) in RPBE. So rev-vdW-DF2 missed our pass mark (the same).", "Against 15 barriers of small molecules on Ru, Rh, Ir and NiAl, derived from measurements (three are those of functionals that match molecular beams, one of them RPBE), the mean absolute error was 0.41 eV (46% of the mean size) in rev-vdW-DF2, 0.50 (55%) in r²SCAN+rVV10, 0.35 (39%) in optB88-vdW and 0.16 (18%) in RPBE. On average rev-vdW-DF2 put the 7 from the gas 0.56 eV (77%) too low, the 5 splittings on the surface 0.29 eV (31%) too low and the 3 recombinations 0.28 eV (22%) too high. In rev-vdW-DF2, 29 differences between them of over 0.2 eV (0.87 on average) were 58% off, and 86% had the right sign. So rev-vdW-DF2 missed our pass mark (0.2 eV and 25%, with differences under 50% off and 85% right in sign). RPBE met it. Trends between faces are barely tested. No measured case had a halogen, a precursor or a large ligand, or was on Mo or a silicide.", "Against 9 binding energies of H, O and small molecules on Ru, Rh and Ir, derived from measurements, the mean absolute error was 0.33 eV (29% of the mean size) in rev-vdW-DF2, 0.49 (43%) in r²SCAN+rVV10, 0.33 (29%) in optB88-vdW and 0.29 (25%) in RPBE. In rev-vdW-DF2, all of them were too strong. RPBE's error is mostly that of NH₃ and two alkanes, which it binds too weakly or not at all. In rev-vdW-DF2, 7 differences between them of over 0.2 eV (0.61 on average) were 25% off, and 100% had the right sign. So rev-vdW-DF2 missed our pass mark (0.2 eV and 25%, with differences under 50% off and 85% right in sign). Trends between faces are barely tested. No measured case had a halogen, a precursor or a large ligand, or was on Mo or a compound."], "this_network": {"fragments": 29, "steps": {"with a saddle": 35, "with no saddle on their lowest proposed path": 1, "with an estimated top": 1, "dropped, since a fragment of theirs falls apart by itself": 2}, "layers": 7}, "how_steps_are_given": "Each functional's list is the reaction energy and the barrier (electronic, in eV), and log10 of the rate constant per second at 200, 300 and 400 °C. All are for the bare face, and count from reactants that lie apart, so crowding changes them. A rate is the constant times each reactant's coverage, and a landing's is for one site at its dose's pressure. The bonds and the prefactor are rev-vdW-DF2's, and the prefactor goes with the electronic barrier at 300 °C. The lists of fastest steps rank only scissions, chosen transfers and desorption, and not additions or most other reverse steps, which may be faster.", "cycle": {"simulation": "rev-vdW-DF2's at 300 °C", "outcome": "self-limited growth, off the film's composition; a dose converts or removes nearly all of the main solid within reach, so the amounts may depend on that assumed depth", "its last cycle's balance for each Mo atom, to two figures, without traces but with side reactions, which an endless supply of gas can make huge": "89 MoF5(g) + 15 Si2H6(g) → MoSi2(s) + 2 MoF6(g) + 86 MoF4(g) + 18 SiF4(g) + 4.6 SiH2F2(g) + 4.1 SiF2(g) + 37 H2(g) + 1.7 SiH4(g)", "route": "One closed route along that cycle's net flows, for one unit of MoSi2. Others run beside it, so its net reaction needn't be the balance.", "net": {"reaction": "MoF5(g) + 13/8 Si2H6(g) → MoSi2(s) + 5/4 SiF4(g) + 39/8 H2(g)", "electronic energy, and free energy at 200, 300 and 400 °C with each gas at 1 bar, in eV": {"rev-vdW-DF2": [-7.81, -9.25, -9.52, -9.79], "r²SCAN+rVV10": [-8.11, -9.55, -9.82, -10.09], "optB88-vdW": [-7.25, -8.69, -8.96, -9.24], "RPBE": [-6.71, -8.15, -8.42, -8.69]}, "agreement": "The functionals agree on the sign at 300 °C, where they differ by up to 1.40 eV, or 15% of its mean size.", "by_other_methods": {"about": "Enthalpy at 298 K, partly from measurement. The gases and the solid's free atoms are in each method, in Gaussians, with rev-vdW-DF2's vibrations. The atoms condense by their elements' measured enthalpies of sublimation (CRC Handbook, 2000), and a compound forms from its elements in rev-vdW-DF2. It has no spin–orbit coupling, whose lowering of a heavy atom would put deposition further downhill. No rate or simulation uses it. Against the tabulated enthalpies of 12 reductions of gaseous halides and oxides by H₂, the mean absolute error was 0.46 eV (20% of the mean size) in ωB97M-V, 0.55 (23%) in ωB97M(2) and 0.35 (15%) in CCSD(T). So ωB97M-V missed our pass mark (0.5 eV and 15%). On the 26 reactions by which the slabs' methods were checked, the mean absolute error was 0.72 eV (21% of the mean size) in ωB97M-V, 0.85 (25%) in ωB97M(2) and 0.32 (9.4%) in CCSD(T). On the 3 that burn ligands, the mean absolute error was 1.68 eV (2.7% of the mean size) in ωB97M-V, 1.68 (2.7%) in ωB97M(2) and 0.32 (2.1%) in CCSD(T) (on the 1 that gave a value). No scored case had Rh or Ir.", "enthalpy_at_25_°C_eV": {"CCSD(T)": -10.21, "ωB97M-V": -9.37, "ωB97M(2)": -9.22}}}, "doses": [{"dose": "MoF5", "sum": "MoF5(g) + 5/4 Si* → Mo(s) + 5/4 SiF4(g)", "steps": [{"step": "MoF5(g) → MoF5*", "rev-vdW-DF2": [-2.6, 0.0, 3.8, 3.7, 3.7], "r²SCAN+rVV10": [-2.86, 0.0, 3.6, 3.7, 3.7], "optB88-vdW": [-2.7, 0.0, 3.8, 3.7, 3.7], "RPBE": [-1.17, 0.0, 3.8, 3.7, 3.7]}, {"step": "MoF5* → MoF4* + F*", "rev-vdW-DF2": [-0.16, 0.04, 12.3, 12.4, 12.4], "r²SCAN+rVV10": [-0.06, 0.06, 12.1, 12.2, 12.3], "optB88-vdW": [-0.16, 0.04, 12.3, 12.4, 12.4], "RPBE": [-0.35, 0.0, 12.8, 12.8, 12.8], "bonds_at_the_saddle": "Mo–F 2.65 Å", "log10_prefactor": 12.7}, {"step": "MoF4* → MoF3* + F*", "note": "In DFT further bonds parted beyond its top.", "rev-vdW-DF2": [-0.81, 0.2, 10.4, 10.7, 11.0], "r²SCAN+rVV10": [-0.93, 0.06, 11.9, 12.0, 12.0], "optB88-vdW": [-0.73, 0.26, 9.8, 10.2, 10.6], "RPBE": [-0.84, 0.2, 10.4, 10.7, 11.0], "bonds_at_the_saddle": "Mo–F 2.32 Å", "log10_prefactor": 12.5}, {"step": "MoF3* → MoF2* + F*", "rev-vdW-DF2": [-0.34, 0.21, 10.9, 11.3, 11.6], "r²SCAN+rVV10": [-0.32, 0.19, 11.1, 11.4, 11.7], "optB88-vdW": [-0.32, 0.19, 11.1, 11.4, 11.7], "RPBE": [-0.53, 0.17, 11.3, 11.6, 11.8], "bonds_at_the_saddle": "Mo–F 2.38 Å", "log10_prefactor": 13.1}, {"step": "MoF2* → MoF* + F*", "note": "Its lowest proposed path had no saddle. Any further barrier is the height of a pose on that path over the lowest one.", "rev-vdW-DF2": [-0.46, 0.04, 12.3, 12.4, 12.4], "r²SCAN+rVV10": [-0.46, 0.03, 12.3, 12.4, 12.4], "optB88-vdW": [-0.43, 0.05, 12.2, 12.3, 12.3], "RPBE": [-0.61, 0.03, 12.4, 12.4, 12.5], "log10_prefactor": 12.7}, {"step": "MoF* → Mo* + F*", "rev-vdW-DF2": [0.84, 1.42, -2.7, -0.1, 1.8], "r²SCAN+rVV10": [0.84, 1.46, -3.2, -0.4, 1.5], "optB88-vdW": [0.85, 1.41, -2.6, 0.0, 1.8], "RPBE": [0.9, 1.64, -5.0, -2.0, 0.1], "bonds_at_the_saddle": "Mo–F 4.12 Å", "log10_prefactor": 12.4}, {"step": "Si* + F* → SiF*", "times": "5/4", "rev-vdW-DF2": [-0.5, 0.59, 6.4, 7.5, 8.2], "r²SCAN+rVV10": [-0.5, 0.8, 4.2, 5.7, 6.7], "optB88-vdW": [-0.55, 0.52, 7.2, 8.1, 8.8], "RPBE": [-0.45, 0.83, 3.8, 5.4, 6.5], "bonds_at_the_saddle": "F–Si 2.04 Å", "log10_prefactor": 12.7}, {"step": "SiF* + F* → SiF2*", "times": "5/4", "rev-vdW-DF2": [-0.5, 0.43, 7.5, 8.3, 8.9], "r²SCAN+rVV10": [-0.52, 0.51, 6.7, 7.7, 8.3], "optB88-vdW": [-0.54, 0.41, 7.7, 8.5, 9.0], "RPBE": [-0.5, 0.54, 6.4, 7.4, 8.1], "bonds_at_the_saddle": "Si–F 2.67 Å", "log10_prefactor": 12.1}, {"step": "SiF2* + F* → SiF3*", "times": "5/4", "rev-vdW-DF2": [-0.21, 0.36, 8.6, 9.3, 9.8], "r²SCAN+rVV10": [-0.3, 0.35, 8.7, 9.4, 9.8], "optB88-vdW": [-0.24, 0.38, 8.5, 9.2, 9.6], "RPBE": [-0.12, 0.39, 8.3, 9.0, 9.5], "bonds_at_the_saddle": "F–Si 2.16 Å", "log10_prefactor": 12.5}, {"step": "SiF3* + F* → SiF4*", "times": "5/4", "rev-vdW-DF2": [0.46, 1.28, -1.2, 1.2, 2.9], "r²SCAN+rVV10": [0.44, 1.29, -1.2, 1.2, 2.9], "optB88-vdW": [0.44, 1.28, -1.1, 1.3, 3.0], "RPBE": [0.09, 1.17, 0.1, 2.3, 3.8], "bonds_at_the_saddle": "Si–F 1.73 Å", "log10_prefactor": 12.5}, {"step": "SiF4* → SiF4(g)", "times": "5/4", "rev-vdW-DF2": [0.22, 0.22, 12.9, 13.1, 13.1], "r²SCAN+rVV10": [0.28, 0.28, 12.4, 12.7, 12.9], "optB88-vdW": [0.3, 0.3, 12.1, 12.4, 12.7], "RPBE": [-0.09, 0.0, 13.0, 13.1, 13.1], "log10_prefactor": 15.0}, {"step": "Mo* → Mo(s)", "reaction_energy_eV": {"rev-vdW-DF2": -1.62, "r²SCAN+rVV10": -1.6, "optB88-vdW": -1.6, "RPBE": -1.41}}]}, {"dose": "Si2H6", "sum": "Mo(s) + 13/8 Si2H6(g) → MoSi2(s) + 39/8 H2(g) + 5/4 Si*", "steps": [{"step": "Si2H6(g) → SiH3SiH2* + H*", "times": "13/8", "note": "No minimum was found for Si2H6*, whose pieces stand for it.", "rev-vdW-DF2": [-2.02, 0.0, 5.0, 5.0, 4.9], "r²SCAN+rVV10": [-2.23, 0.0, 5.0, 5.0, 4.9], "optB88-vdW": [-1.83, 0.0, 5.0, 5.0, 4.9], "RPBE": [-1.02, 0.0, 5.0, 5.0, 4.9]}, {"step": "SiH3SiH2* → SiH2* + SiH3*", "times": "13/8", "rev-vdW-DF2": [-0.72, 0.34, 9.3, 9.9, 10.3], "r²SCAN+rVV10": [-0.66, 0.38, 8.9, 9.5, 10.0], "optB88-vdW": [-0.79, 0.44, 8.2, 9.0, 9.5], "RPBE": [-0.7, 0.49, 7.6, 8.5, 9.1], "bonds_at_the_saddle": "Si–Si 3.86 Å", "log10_prefactor": 12.8}, {"step": "SiH3* → SiH2* + H*", "times": "13/8", "rev-vdW-DF2": [0.0, 0.61, 6.9, 7.9, 8.7], "r²SCAN+rVV10": [0.0, 0.59, 7.1, 8.1, 8.8], "optB88-vdW": [0.0, 0.64, 6.5, 7.6, 8.4], "RPBE": [0.01, 0.56, 7.4, 8.3, 9.0], "bonds_at_the_saddle": "Si–H 1.83 Å", "log10_prefactor": 13.3}, {"step": "SiH2* → SiH* + H*", "times": "13/4", "rev-vdW-DF2": [-0.3, 0.32, 9.5, 10.0, 10.4], "r²SCAN+rVV10": [-0.38, 0.19, 10.9, 11.2, 11.4], "optB88-vdW": [-0.24, 0.39, 8.8, 9.4, 9.9], "RPBE": [-0.25, 0.24, 10.3, 10.7, 10.9], "bonds_at_the_saddle": "Si–H 1.88 Å", "log10_prefactor": 12.8}, {"step": "SiH* → Si* + H*", "times": "13/4", "rev-vdW-DF2": [0.0, 0.35, 9.8, 10.4, 10.8], "r²SCAN+rVV10": [0.0, 0.4, 9.2, 9.9, 10.4], "optB88-vdW": [0.08, 0.36, 9.7, 10.3, 10.7], "RPBE": [-0.04, 0.26, 10.7, 11.2, 11.5], "bonds_at_the_saddle": "Si–H 2.01 Å", "log10_prefactor": 13.5}, {"step": "3 Mo(s) + Si* → Mo3Si(s)", "times": "1/3", "reaction_energy_eV": {"rev-vdW-DF2": -1.43, "r²SCAN+rVV10": -1.61, "optB88-vdW": -1.33, "RPBE": -1.43}}, {"step": "5/4 Mo3Si(s) + Si* → 3/4 Mo5Si3(s)", "times": "4/15", "reaction_energy_eV": {"rev-vdW-DF2": -0.93, "r²SCAN+rVV10": -1.01, "optB88-vdW": -0.9, "RPBE": -0.94}}, {"step": "1/7 Mo5Si3(s) + Si* → 5/7 MoSi2(s)", "times": "7/5", "reaction_energy_eV": {"rev-vdW-DF2": -0.76, "r²SCAN+rVV10": -0.83, "optB88-vdW": -0.7, "RPBE": -0.74}}, {"step": "2 H* → H2*", "times": "39/8", "note": "Its top is the highest of several saddles.", "rev-vdW-DF2": [1.01, 1.18, 2.1, 4.3, 6.0], "r²SCAN+rVV10": [1.17, 1.29, 0.9, 3.4, 5.2], "optB88-vdW": [0.96, 1.14, 2.5, 4.7, 6.3], "RPBE": [0.86, 1.11, 2.8, 5.0, 6.5], "bonds_at_the_saddle": "H–H 0.76 Å", "log10_prefactor": 14.8}, {"step": "H2* → H2(g)", "times": "39/8", "rev-vdW-DF2": [0.06, 0.06, 11.4, 11.4, 11.3], "r²SCAN+rVV10": [0.05, 0.05, 11.5, 11.4, 11.4], "optB88-vdW": [0.07, 0.07, 11.3, 11.2, 11.2], "RPBE": [-0.01, 0.0, 12.2, 12.0, 11.8], "log10_prefactor": 11.9}]}]}, "competing_reactions": {"fastest_steps_of_each_reactant_and_ligand": {"MoF5*": [{"step": "MoF5* → MoF4* + F*", "values": "as above"}, {"step": "MoF5* + Si* → MoF4* + SiF*", "rev-vdW-DF2": [-0.66, 0.2, 2.6, 4.2], "r²SCAN+rVV10": [-0.56, 1.54, -2.7, 0.2, 2.2], "optB88-vdW": [-0.71, 1.2, 1.0, 3.2, 4.8], "RPBE": [-0.8, 1.17, 1.3, 3.4, 5.0], "bonds_at_the_saddle": "Mo–F 2.08 Å, F–Si 2.16 Å", "log10_prefactor": 13.8}, {"step": "MoF5* + SiH3* → MoF4* + SiH3F*", "rev-vdW-DF2": [-0.04, 1.74, -4.5, -1.3, 0.9], "r²SCAN+rVV10": [0.01, 1.83, -5.5, -2.1, 0.2], "optB88-vdW": [0.02, 1.82, -5.4, -2.1, 0.2], "RPBE": [-0.22, 1.58, -2.8, 0.0, 2.1], "bonds_at_the_saddle": "Mo–F 2.84 Å, F–Si 2.97 Å", "log10_prefactor": 13.9}, {"step": "MoF5* → MoF5(g)", "rev-vdW-DF2": [2.6, 2.6, -7.8, -3.1, 0.1], "r²SCAN+rVV10": [2.86, 2.86, -10.6, -5.4, -1.9], "optB88-vdW": [2.7, 2.7, -8.9, -4.0, -0.7], "RPBE": [1.17, 1.17, 7.4, 9.4, 10.8], "log10_prefactor": 19.7}]}, "the_precursor_alone": {"about": "One dose and purge of the precursor on the clean face at 400 °C, in rev-vdW-DF2's simulation.", "gases_given_off_less_taken_up_per_nm2": {"MoF5(g)": -39, "MoF4(g)": 36, "SiF4(g)": 5.6, "MoF6(g)": 2.5}, "left_on_each_nm2": {"F*": 14}, "one_of_its_routes": "MoF5(g) → MoF4(g) + F*", "steps": [{"step": "MoF5(g) → MoF5*", "values": "as above"}, {"step": "MoF5* → MoF4* + F*", "values": "as above"}, {"step": "MoF4* → MoF4(g)", "rev-vdW-DF2": [2.6, 2.6, -7.7, -3.0, 0.2], "r²SCAN+rVV10": [2.52, 2.52, -6.9, -2.4, 0.7], "optB88-vdW": [2.64, 2.64, -8.1, -3.4, -0.1], "RPBE": [1.23, 1.23, 6.9, 9.0, 10.4], "log10_prefactor": 19.8}]}, "by_thermodynamics": {"about": "Each reactant's most favourable overall reaction by itself or with the film, whatever its rate, among the calculated solids and this network's gases, by rev-vdW-DF2's free energy at 300 °C.", "MoF5": {"reaction": "19/16 Mo5Si3(s) + MoF5(g) → 37/16 Mo3Si(s) + 5/4 SiF4(g)", "electronic energy, and free energy at 200, 300 and 400 °C with each gas at 1 bar, in eV": {"rev-vdW-DF2": [-4.81, -4.66, -4.64, -4.61], "r²SCAN+rVV10": [-5.09, -4.94, -4.91, -4.89], "optB88-vdW": [-4.86, -4.71, -4.69, -4.66], "RPBE": [-4.34, -4.19, -4.16, -4.13]}, "agreement": "The functionals agree on the sign at 300 °C, where they differ by up to 0.75 eV, or 16% of its mean size."}, "Si2H6": {"reaction": "2/7 Mo5Si3(s) + Si2H6(g) → 10/7 MoSi2(s) + 3 H2(g)", "electronic energy, and free energy at 200, 300 and 400 °C with each gas at 1 bar, in eV": {"rev-vdW-DF2": [-1.66, -2.59, -2.76, -2.93], "r²SCAN+rVV10": [-1.66, -2.59, -2.76, -2.93], "optB88-vdW": [-1.24, -2.17, -2.34, -2.52], "RPBE": [-1.24, -2.17, -2.34, -2.51]}, "agreement": "The functionals agree on the sign at 300 °C, where they differ by up to 0.42 eV, or 16% of its mean size."}}, "decomposition_in_the_gas": {"method": "Single points in Gaussian bases in our DFT code, on PBE0-D3(BJ) structures, for the single steps that a search with the learned potential OrbMol-v2 found likeliest. Saddles have transition-state theory's rates, and bonds that break without one a ceiling, from rejoining at every collision. The rates are for 10 Pa of the vapour in 100 Pa of N2, and are forward ones alone, so less is lost where the products rejoin. Surfaces, chains and routes of several steps aren't counted, and can be far faster. Against 5 measured rates of silanes' and aluminium alkyls' eliminations at high pressure, the rates were off by a mean factor of 18.1 in ωB97M-V, 19.8 in PBE0-D3(BJ) and 86.0 in r²SCAN-D4. As free-energy barriers, in ωB97M-V, 8 differences between them of over 0.2 eV (0.68 on average) were 29% off, and 100% had the right sign. So ωB97M-V missed our pass mark (tenfold, with differences under 50% off and 85% right in sign). No transition metal's rate was checked, nor the slowing at low pressure. These rates aren't in the simulation.", "MoF5": {"fastest_at_400_°C": "MoF5 → MoF4 + F", "log10 of a ceiling on the calculated channels' forward rate per second at 200, 300 and 400 °C": {"ωB97M-V": [-25.5, -18.1, -12.9], "PBE0-D3(BJ)": [-25.1, -17.8, -12.7], "r²SCAN-D4": [-29.7, -21.5, -15.8], "ωB97M(2)": [-26.7, -18.9, -13.6], "CCSD(T)": [-25.3, -17.9, -12.8]}, "notes_on_the_results": {"doubts": ["The splitting of Mo2F10 or Mo3F15 isn't counted as decomposition. In ωB97M-V, 0.483% of the formula units in 10 Pa are single MoF5 at 100 °C, and 100% at 400 °C. The total lacks their reactions with each other, and the oligomers' own channels."]}}, "Si2H6": {"fastest_at_400_°C": "Si2H6 → SiH4 + SiH2", "doubts": ["Some of these results are doubtful; see the notes after them."], "log10 of the calculated channels' forward rate per second at 200, 300 and 400 °C": {"ωB97M-V": [-7.6, -3.8, -1.2], "PBE0-D3(BJ)": [-9.8, -5.4, -2.5], "r²SCAN-D4": [-9.9, -5.5, -2.6], "ωB97M(2)": [-8.0, -4.1, -1.5], "CCSD(T)": [-8.0, -4.1, -1.5]}, "notes_on_the_results": {"doubts": ["This molecule is one of the check's. At 327 °C and high pressure, ωB97M-V's rate for single molecules is 25 times too fast."]}}}}, "simulated_growth": {"about": "Simulated every 25 °C. Growth is the metal's atoms a nm² in the last cycle, and counts from 0.15. It's unlimited, as in chemical vapour deposition, if it's over 30 or if a dose of the precursor by itself still deposits over a quarter as much after 200 to 1,900 s of it, on the shared steps, which lack any traps or routes that this cycle's add. That deposit may then still be changing, by tenfold or more. What one reactant deposits otherwise is named at about that share, and etching is a net loss of the metal. Such rates assume an endless supply of gas. Self-limited growth needn't be saturated, since the cycle may clear the residues that stop a reactant by itself. A window is where growth is self-limited, the metal's share of the deposit is within 9 at.% of the film's, the precursor doesn't go on depositing with its residues, and no foreign solid is named. One is named only if it's favoured at the end of every dose (in unlimited growth, of the precursor's), among the elements and the incomplete set of compounds, nearly all binary, that were calculated. The face also has to hold over one atom a nm² of each of its foreign elements, even if only in whole ligands, so a solid may be favoured within a window too. Of several, the one that gains most for each of its atoms is named, though another may be more stable. Where the cycles swing, and no solid passes that test in all of them, one that passes it in over half of them is named. All four functionals put every checked deposition from a halide, a carbonyl or RuO4 too far uphill, by about half of its enthalpy's mean size, so a lack of growth, or etching, may be false even where they agree.", "doubt": "Any metal from the precursor by itself grows at this compound face's rates, though it would soon cover the face, so such growth may be false. MoF4 leaves as fast as its vapour pressure in the model allows at 100 to 150 °C in rev-vdW-DF2; 200 to 275 °C in r²SCAN+rVV10; 150 to 225 °C in optB88-vdW. That rate is an upper bound, and the pressure can be several powers of ten off, so any etching, onset or end of growth there is unsure. Growth counts as self-limited at 300 to 650 °C in r²SCAN+rVV10, though it's unlimited at a lower temperature. Only thresholds tell the two apart, so it may still rise in step with the dose. At 250 °C in rev-vdW-DF2 the cycles don't settle, but swing, and their mean is given. Such swings need the model's uniform layer, and may not be real. In rev-vdW-DF2 at 250 to 400 °C a dose converts or removes nearly all of the main solid in the one layer within reach, so with a deeper reach it might go on. Near or below the simulated amounts of F*, DFT's layers rebuild the face or react, so their saturation is unsure, and a real face may go on reacting.", "rev-vdW-DF2": {"outcomes": {"50 to 175 °C": "no growth of Mo5Si3", "200 to 225 °C": "self-limited growth, off the film's composition", "250 to 650 °C": "self-limited growth, off the film's composition; a dose converts or removes nearly all of the main solid within reach, so the amounts may depend on that assumed depth"}, "°C": [100, 150, 200, 250, 300, 350, 400], "Mo in a cycle": [0, 0, 0.23, 0.73, 1.2, 3.6, 5.5], "Si in a cycle": [0, 0.008, 0.47, 1.5, 2.4, 7.2, 11], "Mo from the precursor alone": [0, 0, 0, 0, 0, 0, 0], "where_the_layer_swings_from_cycle_to_cycle_so_that_the_last_ones'_mean_is_given": "250 °C", "at_175_°C_where_the_cycles_give_no_growth": {"left_on_each_nm2": {"Si*": 14, "MoF*": 5.3}, "most_limiting_step": "MoF* → Mo* + F*, in the dose and purge of Si2H6. Its barrier on the bare face is 1.42 eV. Made ten times faster both ways, it raises the growth a few cycles later from 0.035 to 0.34, the most of 21 tried that pile up no residue. Over the last 20 of 200 more cycles the mean growth is 0.34 with that haste, and 0.035 without. It makes a bare adatom, which real growth may not need."}}, "r²SCAN+rVV10": {"outcomes": {"50 to 200 °C": "no growth of Mo5Si3", "225 to 275 °C": "unlimited growth, off the film's composition", "300 to 650 °C": "self-limited growth, off the film's composition; a dose converts or removes nearly all of the main solid within reach, so the amounts may depend on that assumed depth"}, "°C": [100, 150, 200, 250, 300, 350, 400], "Mo in a cycle": [0, 0, 0.08, 2.1, 1.3, 1.4, 1.5], "Si in a cycle": [0, 0, 0.16, 4.2, 2.7, 2.7, 3.1], "Mo from the precursor alone": [0, 0, 0.025, 0.64, 0, 0, 0], "at_200_°C_where_the_cycles_give_no_growth": {"left_on_each_nm2": {"Si*": 14, "MoF*": 5.2, "H*": 0.09}, "most_limiting_step": "MoF* → Mo* + F*, in the dose and purge of Si2H6. Its barrier on the bare face is 1.46 eV. Made ten times faster both ways, it raises the growth a few cycles later from 0.08 to 0.76, the most of 23 tried that pile up no residue. Over the last 20 of 200 more cycles the mean growth is 0.76 with that haste, and 0.08 without. It makes a bare adatom, which real growth may not need."}}, "optB88-vdW": {"outcomes": {"50 to 175 °C": "no growth of Mo5Si3", "200 to 225 °C": "self-limited growth, off the film's composition", "250 to 650 °C": "self-limited growth, off the film's composition; a dose converts or removes nearly all of the main solid within reach, so the amounts may depend on that assumed depth"}, "°C": [100, 150, 200, 250, 300, 350, 400], "Mo in a cycle": [0, 0, 0.27, 0.18, 0.34, 0.67, 2.3], "Si in a cycle": [0, 0.0095, 0.54, 0.36, 0.68, 1.3, 4.6], "Mo from the precursor alone": [0, 0, 0.06, 0, 0, 0, 0], "at_175_°C_where_the_cycles_give_no_growth": {"left_on_each_nm2": {"Si*": 14, "MoF*": 5.3}, "most_limiting_step": "MoF* → Mo* + F*, in the dose and purge of Si2H6. Its barrier on the bare face is 1.41 eV. Made ten times faster both ways, it raises the growth a few cycles later from 0.041 to 0.4, the most of 23 tried that pile up no residue. Over the last 20 of 200 more cycles the mean growth is 0.4 with that haste, and 0.041 without. It makes a bare adatom, which real growth may not need."}}, "RPBE": {"outcomes": {"50 to 200 °C": "no growth of Mo5Si3", "225 to 400 °C": "no growth of Mo5Si3; a dose converts or removes nearly all of the main solid within reach, so the amounts may depend on that assumed depth", "425 to 450 °C": "self-limited growth, off the film's composition; a dose converts or removes nearly all of the main solid within reach, so the amounts may depend on that assumed depth", "475 °C": "no growth of Mo5Si3; a dose converts or removes nearly all of the main solid within reach, so the amounts may depend on that assumed depth", "500 to 650 °C": "etching; a dose converts or removes nearly all of the main solid within reach, so the amounts may depend on that assumed depth"}, "°C": [100, 150, 200, 250, 300, 350, 400], "Mo in a cycle": [0, 0, 0, 0, 0, 0.025, 0.14], "Si in a cycle": [0, 0, 0, 0, 0, 0.05, 0.29], "Mo from the precursor alone": [0, 0, 0, 0, 0, 0, 0], "still_changing_in_the_last_cycle": "475 °C", "at_400_°C_where_the_cycles_give_no_growth": {"left_on_each_nm2": {"Si*": 12}, "most_limiting_step": "MoF4* → MoF3* + F*, in the dose and purge of MoF5. Its barrier on the bare face is 0.20 eV. Made ten times faster both ways, it raises the growth a few cycles later from 0.14 to 1.2, the most of 29 tried that pile up no residue. Over the last 20 of 200 more cycles the mean growth is 1.2 with that haste, and 0.14 without."}}, "rev-vdW-DF2, if every adsorbate crowds every other": {"50 to 300 °C": "no growth of Mo5Si3", "325 to 350 °C": "self-limited growth, off the film's composition", "375 to 650 °C": "self-limited growth, off the film's composition; a dose converts or removes nearly all of the main solid within reach, so the amounts may depend on that assumed depth"}, "rev-vdW-DF2, if a metal atom can join or leave the film with one halogen, as at a kink": {"50 to 100 °C": "self-limited growth, off the film's composition", "125 to 350 °C": "self-limited growth, off the film's composition; a dose converts or removes nearly all of the main solid within reach, so the amounts may depend on that assumed depth", "375 to 650 °C": "etching; a dose converts or removes nearly all of the main solid within reach, so the amounts may depend on that assumed depth"}}, "one_simulated_cycle": {"about": "Cycle 4 of rev-vdW-DF2's simulation at 300 °C, on each nm². Only the largest amounts are given.", "doses": [{"dose": "MoF5", "gases_given_off_less_taken_up": {"MoF5(g)": -110, "MoF4(g)": 100, "SiF4(g)": 22, "SiF2(g)": 4.7, "MoF6(g)": 2.5}, "left_after_its_purge": {"F*": 12}, "change_in_solids": {"Mo(s)": 6.0, "MoSi2(s)": -5.0, "Mo3Si(s)": 0.065}}, {"dose": "Si2H6", "gases_given_off_less_taken_up": {"H2(g)": 45, "Si2H6(g)": -18, "SiH2F2(g)": 5.5, "SiH4(g)": 2.1, "SiF2(g)": 0.33, "SiHF3(g)": 0.041, "SiH3F(g)": 0.018}, "left_after_its_purge": {"Si*": 16}, "change_in_solids": {"MoSi2(s)": 6.2, "Mo(s)": -6.0, "Mo3Si(s)": -0.065}}]}, "simulated_window_up_to_400_°C": {"rev-vdW-DF2": "none", "r²SCAN+rVV10": "none", "optB88-vdW": "none", "RPBE": "none", "agreement": "No functional has one.", "rev-vdW-DF2, if every adsorbate crowds every other": "none", "rev-vdW-DF2, if a metal atom can join or leave the film with one halogen, as at a kink": "none", "self-limited growth, without the window's other conditions": {"rev-vdW-DF2": "200 to 400 °C", "r²SCAN+rVV10": "300 to 400 °C", "optB88-vdW": "200 to 400 °C", "RPBE": "none"}}}